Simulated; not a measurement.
{"title": "Ordered monolayers of R–SH (R = benzyl) on bare monoclinic WO₃(001)", "method": "Plane-wave PAW DFT in VASP 6.6.1, at 0 K with no vibrations. rev-vdW-DF2 relaxed the structures, and r²SCAN+rVV10, optB88-vdW and BEEF-vdW are single points on those. The three vdW-DFs use VASP's recommended PAW datasets at 500 eV, and r²SCAN+rVV10 harder ones at 600 eV. The single points have real-space projectors, a dipole correction and on a metal a finer mesh of k-points than the relaxations. Smearing is Gaussian, of 0.15 eV on a metal and otherwise 0.03, and energies are extrapolated to none. At each density, rigid molecules with extended chains were packed from random starts, the learned potential PET-MAD-S with D3 relaxed and varied the best of those, and DFT relaxed the lowest few. The free molecule is the lowest of up to four conformers, with its chain extended. A second search on the potential began from the lowest arrangements of the heads and their protons that it had found with ethyl tails.", "known_errors": "This kind of calculation missed our marks against measured monolayers, each of which was compared at its measured density, or else at the one with the lowest energy per molecule. For 33 layers the change of work function was off by 0.5 to 0.6 eV (69 to 87%, by the functional), mostly too negative, which is about as poor as guessing one value. Only 8 of those were measured from a clean face, and there rev-vdW-DF2 was off by 0.4 eV (56%). The tilts of 22 were off by 23° (109%), mostly too large. The thicknesses of 13 were off by 18%, and the densities of 18 by 19%, both mostly too small. The energies are unchecked. A second, harder search of 55 random layers found a packing over 0.1 eV lower for 3 of them, by up to 0.3 eV (16%). It moved their changes of work function, which depend strongly on the packing, by about 0.14 eV (12%) on average, and by up to 1.6 eV. Finer k-points moved 16 layers' energies by at most 0.02 eV (0.3% on average). The layer is a perfect crystal with at most three molecules in its cell, on a flat face. So small a cell can space the heads unevenly, which overstates a layer's crowding. A real layer has disordered chains, domains and pinholes, and may rebuild the face, as thiolates do on Cu, Ag and Au by binding adatoms. The search started from the stated form of the head, with acidic protons free to move, so another form may be lower. No barrier to forming the layer, or to its falling apart, was calculated. The energies leave out the entropy that a gas loses on binding, and any solvent, so they don't by themselves say which density forms. ", "face": {"name": "bare monoclinic WO₃(001)", "made": "The slab was cut from the bulk crystal, with 4 layers of octahedra, of which the lowest 2 are held. Half of the outer W keep their upright O. Its back is bare and relaxed. It keeps the lattice constants of r²SCAN+rVV10, and was relaxed again in each layer's own cell.", "caveat": "The crystal's relaxed lattice is up to 2.5% from the measured one (Acta Cryst. B 25, 1420), and the slab's W planes lie 3 to 4% further apart than in that relaxed crystal."}, "molecule": {"formula": "C₇H₈S", "smiles": "SCc1ccccc1", "R": "benzyl"}, "equation": "R–SH → RS* + H*", "notation": "* marks what is on the face, and a negative energy is downhill from the clean face and the gas. The H* is on one of the face's anions. A tilt is from the face's normal, and the thickness runs from the clean face's highest atom to each molecule's highest, both other than H, and is averaged over the cell's molecules. The change of work function is that of the vacuum level over the face, against that under the slab. It leaves out band bending.", "layers": [{"molecules_per_nm²": 3.69, "area_per_molecule_Å²": 27.1, "molecules_in_the_cell": 2, "k_points": "2×2", "energy_of_the_equation_per_molecule_eV": {"rev-vdW-DF2": -1.36, "r²SCAN+rVV10": -1.43, "optB88-vdW": -1.59, "BEEF-vdW": -0.93}, "energy_per_area_in_rev-vdW-DF2_eV_per_nm²": -5.0, "change_of_work_function_eV": {"rev-vdW-DF2": -2.01, "r²SCAN+rVV10": -2.03, "optB88-vdW": -2.02, "BEEF-vdW": -1.98}, "tilt_of_each_tail_degrees": [19, 21], "thickness_Å": 5.2, "each_molecule's_bonds_to_the_face_Å": ["S–W 2.81", "S–W 2.81"], "packings_relaxed_with_the_potential": 405, "DFT's_other_packings_above_it_eV_per_molecule": [0.03, 0.11], "doubts": ["Some of these results are doubtful; see the notes after them."], "notes_on_the_results": {"doubts": ["Protons moved as it relaxed. In each cell the molecules have given none to the face, where by the equation they give 2. The values are of the relaxed structure."]}}, {"molecules_per_nm²": 1.84, "area_per_molecule_Å²": 54.2, "molecules_in_the_cell": 1, "k_points": "2×2", "energy_of_the_equation_per_molecule_eV": {"rev-vdW-DF2": -1.17, "r²SCAN+rVV10": -1.26, "optB88-vdW": -1.43, "BEEF-vdW": -0.79}, "energy_per_area_in_rev-vdW-DF2_eV_per_nm²": -2.2, "change_of_work_function_eV": {"rev-vdW-DF2": -1.27, "r²SCAN+rVV10": -1.28, "optB88-vdW": -1.27, "BEEF-vdW": -1.25}, "tilt_of_each_tail_degrees": [75], "thickness_Å": 3.0, "each_molecule's_bonds_to_the_face_Å": ["S–W 2.88"], "packings_relaxed_with_the_potential": 193, "DFT's_other_packings_above_it_eV_per_molecule": [0.09, 0.29], "doubts": ["Some of these results are doubtful; see the notes after them."], "notes_on_the_results": {"doubts": ["Protons moved as it relaxed. In each cell the molecules have given none to the face, where by the equation they give 1. The values are of the relaxed structure."]}}], "between_the_densities": {"molecules_per_nm²_with_the_lowest_energy_per_molecule": {"rev-vdW-DF2": 3.69, "r²SCAN+rVV10": 3.69, "optB88-vdW": 3.69, "BEEF-vdW": 3.69}, "one_density_is_within_0.05_eV_of_the_lowest_in_every_method": true, "energy_of_each_added_molecule_eV": {"from 1.84 to 3.69 per nm²": {"rev-vdW-DF2": -1.5, "r²SCAN+rVV10": -1.6, "optB88-vdW": -1.8, "BEEF-vdW": -1.1}}, "note": "An added molecule's energy is a small difference between two layers, which magnifies their errors several times."}, "structure_of_one_layer": {"molecules_per_nm²": 3.69, "cell_Å": [[5.187, 5.208, 0.0], [-5.229, 5.208, 0.0], [0.0, 0.0, 42.0]], "atoms_Å": ["O -0.80 6.32 1.00 held", "O -1.10 1.44 1.01 held", "O 2.88 4.85 2.70 held", "O -2.56 7.49 2.78 held", "O -4.86 5.13 2.78 held", "W 4.05 6.33 2.66 held", "W -1.08 6.26 2.66 held", "O -2.29 4.81 2.75 held", "O 0.05 7.77 3.19 held", "W -3.74 3.76 3.41 held", "W 1.56 3.66 3.41 held", "O 0.37 5.11 3.17 held", "O 2.63 7.51 3.17 held", "O 0.11 2.53 3.24 held", "O 4.07 5.95 4.96 held", "O -1.42 6.23 4.98 held", "O 1.92 3.69 5.10 held", "O -3.69 4.07 5.10 held", "O 0.40 7.39 6.67 held", "O -2.21 2.54 6.73 held", "O 0.05 4.71 6.72 held", "W -1.01 6.20 6.66 held", "W -1.07 1.10 6.66 held", "O 0.46 2.13 6.73 held", "O 2.63 5.15 7.22 held", "W 1.60 3.62 7.29 held", "W -3.71 3.69 7.29 held", "O -0.02 9.96 7.22 held", "O -2.19 7.70 7.23 held", "O -2.53 5.11 7.28 held", "O -0.68 6.24 8.86 held", "O -0.98 1.37 8.87 held", "O 1.52 8.46 9.00", "O 1.20 3.59 9.01", "O 3.13 4.65 10.56", "O -2.56 7.27 10.63", "O -4.62 5.13 10.65", "W 4.23 6.15 10.59", "W -1.03 6.20 10.59", "O -2.03 4.61 10.66", "O 0.02 7.75 11.11", "W 1.61 8.75 11.17", "W 1.57 3.61 11.17", "O 0.55 5.16 11.12", "O 2.68 7.22 11.12", "O 0.08 2.49 11.20", "O 4.24 5.77 12.76", "O -1.34 6.16 12.78", "O 1.99 3.58 12.89", "O -3.52 3.87 12.91", "O 0.60 7.18 14.55", "O -1.93 2.43 14.64", "O 0.10 4.59 14.61", "W -0.98 6.17 14.51", "W 4.33 6.04 14.51", "O 0.66 1.94 14.61", "O 2.73 5.10 15.03", "W 1.63 3.55 15.09", "W 1.74 8.67 15.10", "O 0.11 9.75 15.04", "O -1.99 7.68 15.05", "O -2.45 5.07 15.10", "O 1.74 8.35 16.81", "O 1.34 3.51 16.81", "S 4.42 6.43 17.29", "C 4.26 4.75 18.04", "C 3.79 4.83 19.46", "C 2.41 4.93 19.74", "C 1.96 5.01 21.05", "C 2.87 4.97 22.11", "C 4.24 4.87 21.84", "C 4.70 4.80 20.53", "H 5.27 4.32 17.96", "H 3.58 4.17 17.41", "H 1.70 4.94 18.91", "H 0.88 5.08 21.25", "H 2.51 5.02 23.14", "H 4.96 4.84 22.66", "H 5.77 4.72 20.32", "S -0.53 6.18 17.29", "C -2.19 6.08 18.09", "C -2.09 5.55 19.50", "C -2.11 6.41 20.60", "C -2.03 5.90 21.90", "C -1.93 4.53 22.10", "C -1.90 3.65 21.01", "C -1.99 4.17 19.72", "H -2.83 5.45 17.46", "H -2.58 7.11 18.07", "H -2.19 7.49 20.44", "H -2.05 6.59 22.74", "H -1.87 4.13 23.12", "H -1.83 2.57 21.16", "H -1.99 3.48 18.86", "H 3.12 6.80 17.42", "H -0.21 4.86 17.41"]}, "run_times": ["rev-vdW-DF2 relaxation of a molecule in VASP, with the learned potential PET-MAD-S choosing the steps, 2 runs (16 atoms): 227 to 473 s each on 32 vCPUs (AMD EPYC).", "single points of a molecule in VASP, in rev-vdW-DF2, optB88-vdW, BEEF-vdW (16 atoms): 255 s on 32 vCPUs (AMD EPYC).", "single points of a molecule in VASP, in r²SCAN+rVV10 (16 atoms): 181 s on 32 vCPUs (AMD EPYC).", "search over packings with the learned potential PET-MAD-S and D3, 6 runs (82 to 96 atoms): 599 to 1,093 s each on 32 vCPUs (AMD EPYC, Intel Xeon).", "rev-vdW-DF2 relaxation in VASP, with the learned potential PET-MAD-S choosing the steps, 10 runs (64 to 96 atoms): 776 to 9,504 s each on 32 vCPUs (AMD EPYC, Intel Xeon).", "single points in VASP, in rev-vdW-DF2, optB88-vdW, BEEF-vdW, 3 runs (64 to 96 atoms): 479 to 1,210 s each on 32 vCPUs (AMD EPYC, Intel Xeon).", "single points in VASP, in r²SCAN+rVV10, 3 runs (64 to 96 atoms): 677 to 916 s each on 32 vCPUs (AMD EPYC, Intel Xeon).", "single points in VASP, in rev-vdW-DF2, with spin, 2 runs (80 to 96 atoms): 548 to 677 s each on 32 vCPUs (AMD EPYC).", "search over packings with the learned potential PET-MAD-S and D3, 6 runs (73 to 80 atoms): 320 to 648 s each on 16 vCPUs (AMD EPYC, Intel Xeon)."]}